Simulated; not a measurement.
{"formula": "ScPd", "space_group": "Pm-3m", "property": "relaxed structure and ground state", "method": {"name": "AM05", "program": "VASP 6.6.1", "in_general": "The crystal is relaxed with density functional theory in VASP, a plane-wave PAW code, using AM05, a GGA functional, with spin. DFT starts from a learned potential's guess (PET-MAD or PET-OMat) where that lies near the starting structure, and from the starting structure too where the guess goes far. A few collinear magnetic orders are tried wherever a moment survives, and the relaxation keeps the starting symmetry unless such an order lowers it. All this is at 0 K, for perfectly ordered crystals, without zero-point energy, spin–orbit coupling, a Hubbard U or long-range dispersion forces. VASP gives the energies, forces and stresses, and our own optimiser moves the atoms and the cell, with the stress corrected for the finite cutoff."}, "structure": {"cell": {"a": 3.267}, "sites": [["Sc", "1a", 0, 0, 0], ["Pd", "1b", 0.5, 0.5, 0.5]], "relaxed_in": "AM05", "starting_structure": "a measured one from the Crystallography Open Database", "before_relaxation": {"space_group": "Pm-3m", "cell": {"a": 3.283}, "sites": [["Sc", "1a", 0, 0, 0], ["Pd", "1b", 0.5, 0.5, 0.5]]}}, "values": {"volume_Å3_per_atom": 17.44, "density_g_per_cm3": 7.21, "formation_energy_eV_per_atom": -0.874, "band_gap_eV": 0.0, "magnetic_order": "none"}, "measured": ["Measured at an unlisted temperature: a = 3.283 Å (Transactions of the Metallurgical Society of AIME 224, 1082, 1962; COD 1523179). The relaxed volume is 1.4% smaller."], "notes_on_the_results": {"notes": ["Relaxed ScPd: space group Pm-3m, 2 atoms in the primitive cell, 17.44 Å³ per atom, 7.21 g/cm³", "Neighbours: Sc has 8 Pd at 2.83 Å and 6 Sc at 3.27 Å. Pd has 8 Sc at 2.83 Å and 6 Pd at 3.27 Å.", "Formation energy: −0.874 eV per atom, from hcp Sc (space group P6_3/mmc) and fcc Pd (space group Fm-3m).", "Magnetism: no moments. No lower state came from starting with parallel spins.", "Band gap (AM05): none, so it is a metal. The density of states at the Fermi level, averaged over about 0.1 eV, is 0.68 per eV per atom."]}, "run_times": {"this_calculation": ["VASP, AM05 single point, 3 runs (2 atoms, light settings): from 9 s (1,024 k-points, spin-polarised) to 11 s (1,024 k-points) on 16 vCPUs, summing to 30 s.", "The learned potential PET-OMat, finite-difference Hessian to precondition DFT's relaxation, 2 runs (2 atoms): 9 s each on 4 vCPUs (AMD EPYC).", "VASP, AM05 relaxation, 2 runs (2 atoms, 3 steps): 25 s (1,372 k-points) and 38 s (3,456 k-points) on 16 vCPUs (Intel Xeon).", "VASP, AM05 single point with band energies (2 atoms, 1,372 k-points, bands at 140 k-points): 11 s on 16 vCPUs (AMD EPYC).", "Together these used 29 vCPU-minutes."]}}